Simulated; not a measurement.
{"film": "amorphous Zn₂SiO₄", "guest": "Sn", "method": "Plane-wave PAW DFT in our DFT code, at Γ, in fixed periodic cells with one added atom of the guest. Many starts were proposed by a learned potential, and r²SCAN found every structure here, with a cutoff of 330 eV, coarse grids and a held total spin. Energies are single points at those structures, with a free spin and the program's search for lower electronic states, in r²SCAN, r²SCAN+rVV10 and PBEsol at 570 eV, and in HSE06 and DD-PBE0 at 510 eV. (The cutoffs are smooth, and the program's warnings quote their upper ends, 10% higher.) Another method may prefer another site, spin or path than r²SCAN's. DD-PBE0 is PBE0 with 1/ε∞ of exact exchange, here 0.32. A full shell with a wide gap was tested for a magnetic state only in r²SCAN. There is no spin–orbit coupling, and no thermal or zero-point term. A cell's highest filled and lowest empty Kohn–Sham levels are given where they lie at the guest, shifted for its images, which can put them outside the gap.", "cells": "The film is modelled by 5 periodic cells, with no surface, which were chosen from 8 for a low energy and a wide gap. They were quenched from the melt, with springs to keep hot anions from pairing: 5 by the learned potential NEP89, under 1 GPa, at a median of about 8 K/ps. The learned potential PET-MAD-S 1.6 then annealed each briefly and kept whichever of 320 or more local disturbances lowered it, and r²SCAN+rVV10 relaxed it to zero stress. This record uses 2 of them.", "check_against_measurements": "We found no measured energy of solution or charge level to check these against. Ten ions' bonds in silica, two silicate glasses and As₂Se₃ were a mean of 3.7% from those in X-ray absorption, and mostly too long, which missed our mark of 3%. The measured ions have compensating charges nearby, which these lack, and six are in a glass of another composition.", "known_errors": "Cells scatter by a median 0.14 eV, and in 10 trials another seed's first search moved the stablest energy by a mean of 0.15 eV (each about 6% of a typical one), and at worst by 0.65 eV. In cells four times as large, 9 energies at charge +1 moved by a mean of 0.02 eV (about 1%), 16 at +2 by 0.10 eV (2%), and 10 at higher charges by 0.25 eV (5%), and at worst by 0.53 eV. About a tenth of charged sites have a potential that is centred away from the guest, and can be further off. VASP's r²SCAN, at the same structures, differed from 21 energies of solution by a mean of 0.04 eV (1.5%). A search twice as hard found a site over 0.1 eV lower for 16 of 81 charges, and ended that much higher for 3. Real films have rarer and deeper sites, and other defects, than a few small cells do, and their density may differ.", "film_alone": {"atoms_in_a_cell": {"O": 64, "Si": 16, "Zn": 32}, "density_g_per_cm3": 4.56, "r²SCAN_permittivity_at_Γ_as_a_median_of_three_cells": {"static": 9.92, "optical": 3.15}, "gap_at_Γ_eV": {"r²SCAN": 2.85, "r²SCAN+rVV10": 2.79, "PBEsol": 2.27, "HSE06": 4.15, "DD-PBE0": 5.62}}, "definitions": "An energy of solution is that of moving one atom from its own crystal (white (β) Sn, relaxed in each semilocal method on a dense mesh), or from the vacuum, to the lowest site found in a cell. Any electrons go to or from the middle of that method's gap. A real contact sets another Fermi level, and each eV higher adds the charge × 1 eV, so a negative energy needn't mean that the metal dissolves. A charge is the whole cell's, and needn't be the guest's oxidation state. Its images are corrected by Kumagai and Oba's scheme. Charges from 0 to +4 were tried. A learned potential relaxed over 100 starts in a cell, in its voids and its bonds, and at each charge r²SCAN relaxed the lowest few and some others. In cell 1 r²SCAN also started from low sites found there for Ag, Mo and Ca. In cell 2 r²SCAN also started from low sites found there for Pt, Ir and Au. The guest replaces no atom, so a slow reaction with the film could end lower. A charge has values only if r²SCAN leaves no loose electron, hole or spin in the film in at least half of the cells, though the film's own bonds may take up or give a pair of electrons. A level under 0 or over the gap lies in a band. Two of the film's atoms count as bonded up to 0.33 Å over their covalent radii's sum, unless both are Si, Ge, B or P and they share two or more N, O or C neighbours. A bond is listed as broken or made only if their distance also changes by over 0.5 Å, and a metal's contacts with metals, Si or Ge aren't listed.", "references'_moments_μB": {"the_free_atom": 2.0}, "methods_agree_on": {"the_sign_from_its_crystal": true, "the_sign_from_the_free_atom": true}, "doubts": ["Some of these results are doubtful; see the notes after them."], "notes_on_the_results": {"doubts": ["At charge +2 in cell 2, the film ends 0.21 eV lower in r²SCAN once the guest is taken out again, and that gain isn't counted.", "At charge +3 in cell 1, in r²SCAN, r²SCAN+rVV10, PBEsol, HSE06 and DD-PBE0, an electron lies in the film, away from the guest.", "At charge +3 in cell 1, the program questions the state or energy in HSE06 and DD-PBE0 (gap_may_close)."]}, "run_times": ["the guest's starting places, by geometry alone, 2 runs: 7 to 12 s each on 4 vCPUs (AMD EPYC 9755).", "relaxations with a learned potential, and not DFT, 20 runs (113 atoms): 4 to 20 s each on one shared H100.", "relaxations at each charge, in r²SCAN at the searches' cutoff, in our DFT code, 2 runs (113 atoms): 116 to 130 s each on one H100.", "relaxations at each charge, in r²SCAN at the searches' cutoff, in our DFT code, 10 runs (113 atoms): 237 to 821 s each on 4 vCPUs (AMD EPYC 9755).", "relaxations of the film with the guest taken out, in r²SCAN at the searches' cutoff, in our DFT code, 8 runs (112 atoms): 204 to 1,312 s each on 4 vCPUs (AMD EPYC 9755).", "single points in r²SCAN, with the search for lower states, in our DFT code, 8 runs (112 atoms): 90 to 267 s each on 8 vCPUs (AMD EPYC 9755).", "single points in r²SCAN, then r²SCAN+rVV10, then PBEsol, with the search for lower states, in our DFT code, 10 runs (112 to 113 atoms): 65 to 796 s each on 8 vCPUs (AMD EPYC, AMD EPYC 9755).", "single points in HSE06, then DD-PBE0, with the search for lower states, in our DFT code, 2 runs (112 atoms): 13 to 15 s each on one H200.", "single points in HSE06, then DD-PBE0, with the search for lower states, in our DFT code, 8 runs (113 atoms): 15 to 34 s each on one H100.", "the free atom in r²SCAN, in our DFT code (1 atoms): 185 s on 8 vCPUs (AMD EPYC).", "the free atom in r²SCAN+rVV10, in our DFT code (1 atoms): 380 s on 8 vCPUs (AMD EPYC).", "the free atom in PBEsol, in our DFT code (1 atoms): 100 s on 8 vCPUs (AMD EPYC).", "the free atom in HSE06, in our DFT code (1 atoms): 107 s on 8 vCPUs (AMD EPYC).", "the free atom in DD-PBE0, in our DFT code (1 atoms): 177 s on 8 vCPUs (AMD EPYC 9755).", "the guest's own crystal, relaxed in r²SCAN, in our DFT code (4 atoms): 27 s on 8 vCPUs (AMD EPYC).", "the guest's own crystal, relaxed in r²SCAN+rVV10, in our DFT code (4 atoms): 42 s on 8 vCPUs (AMD EPYC).", "the guest's own crystal, relaxed in PBEsol, in our DFT code (4 atoms): 17 s on 8 vCPUs (AMD EPYC)."]}